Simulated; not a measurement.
{"formula": "Zn2SnO4", "space_group": "Cmmm", "property": "point defect", "of": {"defect": "Al on Sn's site"}, "method": {"name": "HSE06 supercell at one k-point, with the atoms held where r²SCAN left them after a search in PBEsol, and corrected for its size", "program": "VASP 6.6.1, with our DFT code for the band gap and the permittivities, and pydefect 0.10.1 for the correction"}, "notes": ["Charges from +1 to −1 were calculated, in a supercell of 63 atoms whose images lie 9.5 Å apart. There, at one mean-value k-point, away from Γ, VASP relaxed nine defect structures with PBEsol, and then, with r²SCAN, the best at each charge that the defect held. A relaxation stops, often at its first step in the second functional, once it is predicted to gain under 4 meV more in the first or 8 meV in the second, and that gain is counted. One that runs out of steps may have up to 50 meV left. The size correction (after Kumagai and Oba) uses a static permittivity of 9 to 41 by axis.", "VASP then ran HSE06 on three of the defect's structures and on the perfect cell, with the atoms held. Those are the states that were stable in r²SCAN or might become so, and the hybrid hasn't tested any other charge. The valence-band top is the perfect cell's highest level, moved by r²SCAN's step from its k-point to the true top, and the gap of 2.5 eV is HSE06's by our DFT code. These values leave out spin–orbit coupling, which hardly changes the ground state's gap.", "Only the nearest neighbours are listed, so longer bonds may be left out.", "The remaining notes are on the crystal's structure and ground state.", "The gap of an oxide of Zn, Cd, In or tetravalent Sn in r²SCAN is often half the real one."], "caution": "Some of these results are doubtful; see the notes after them.", "values": {"host_band_gap_eV": 2.48, "stable_charges": [0, -1], "transition_levels": [{"charges": "0/-1", "above_valence_band_eV": 0.87, "below_conduction_band_eV": 1.62}]}, "structure": {"cell": {"a": 5.701, "b": 8.912, "c": 3.222}, "sites": [["Zn", "4i", 0, 0.163, 0], ["Sn", "2c", 0.5, 0, 0.5], ["O", "4g", 0.2533, 0, 0], ["O", "4j", 0, 0.2759, 0.5]], "relaxed_in": "r²SCAN", "starting_structure": "a guess, made by putting other elements into another crystal's structure, and relaxing or resizing it with learned potentials"}, "ground_state": {"method": "r²SCAN", "program": "our DFT code", "energy_above_hull_meV_per_atom": 51, "magnetic_order": "none"}, "notes_on_the_results": {"notes": ["As the Fermi level rises through the gap, the defect's charge goes from 0 to −1. (0/−1) lies 0.87 eV above the valence-band top and 1.62 eV below the conduction-band bottom. No positive state was found to be stable in the gap.", "Counting from the valence-band top, the study from r²SCAN's energies, in the same gap, has (0/−1) at 1.12 eV.", "At a charge of −1, it has 6 O at 1.84 to 2.05 Å, where Sn had 6 O at 2.00 to 2.14 Å. At a charge of 0, with one unpaired electron and 70% of the atoms' spin on one O, it has 6 O at 1.82 to 2.02 Å, where Sn had 6 O at 2.00 to 2.14 Å.", "HSE06 often makes so wide a gap too narrow, by a few tenths of an eV or, in the widest, by over 2 eV, so levels may lie further from one edge or both than is given, and one just inside the true gap may be missed.", "The remaining notes are on the crystal's structure and ground state.", "Another structure of this formula, one from the Materials Project in space group Imma, lies 32 meV per atom below the crystal."], "on_the_method": {"known_error": "Only two deep acceptors' levels were checked, which were 0.06 and 0.13 eV deeper than measured."}}, "run_times": {"this_property": ["Our DFT code, r²SCAN single point (7 atoms, 120 k-points): 4 s on 4 vCPUs (AMD EPYC).", "Our DFT code, HSE06 single point with band energies (7 atoms, 225 k-points, bands at 3 k-points): 39 s on 16 vCPUs (AMD EPYC).", "Our DFT code, r²SCAN single point with band energies (7 atoms, 250 k-points, bands at 4 k-points): 6 s on 4 vCPUs (AMD EPYC).", "Our DFT code, r²SCAN DFPT Γ-point phonons, permittivity and Born charges with their ground state (7 atoms, 288 k-points, further k-points of its own for the field's response): 37 s on 16 vCPUs (AMD EPYC).", "pydefect, finite-size charge corrections, 14 runs: 2 to 4 s each on 4 vCPUs (AMD EPYC), summing to 40 s.", "Its runs, timed or not, include those on the perfect crystal, and the semilocal search for the defect's structures."]}}